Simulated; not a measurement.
{"material": "amorphous Ge₃₁Sb₂₇Te₂₅S₁₇", "family": "selector and phase-change alloys", "design": {"base": "Ge", "second": "Sb", "second_percent": 27, "third": "Te", "third_percent": 25, "fourth": "S", "fourth_percent": 17}, "nominal_atomic_percent": {"Ge": 31.0, "S": 17.0, "Sb": 27.0, "Te": 25.0}, "method": "One cell of this glass, which learned potentials quenched from the melt and DFT then relaxed. One cell's values scatter about the glass's. The melts were cooled under a load, which was chosen to bring six trial glasses near their measured densities. So fast a quench leaves more disorder than a real glass has, and the composition may really crystallise or unmix. VASP then calculated the cells in r²SCAN+rVV10 at one k-point, without spin. A cell counts as relaxed if no force is over 0.15 eV/Å. A learned potential proposes how the ions follow a strain or a field, and directions in which it slides are pinned. That can leave one cell's modulus a fifth too high. The moduli are Voigt's averages, an upper bound. Neighbours are counted within 0.4 Å of the sum of their covalent radii but not across four-membered rings, and their means are over the atoms. The mean bond length averages each kind of bond's median. The formation energy is from the elements' crystals and molecules, whose runs had their own cutoff and k-meshes, with no correction. The electrons' responses are plain r²SCAN's. The spectrum is of independent electrons on a finer mesh, with the empty bands raised by HSE06's shift. Tauc's line is fitted where α is 100,000 to 400,000 per cm. The index is at 1550 nm, from that spectrum alone. The index leaves out the defects' absorption, below the Tauc gap or under 0.25 eV in r²SCAN. A nearly gapless cell's index can be a fifth from the others'.", "check_against_measurements": {"summary": "Against measurements on chalcogenide films and glasses, this method's mean error, and its root-mean-square error in a change, were: density 3% low and 4% (32 cases, and 1 with no value); Young's modulus 14% low and 20% (32 cases); index 7% high and 11% (18 cases); dielectric constant κ 4% high and 24% (8 cases, and 2 with no value); Tauc gap 22% low and 29% (27 cases). Over amorphous materials of all sorts, they were 1% high and 2% for 50 bond lengths, and 1% high and 13% for 53 coordination numbers. Between like materials the Tauc gap did no better than predicting no change. There were too few cases to judge dielectric constant κ. No formation energy or thermal conductivity was compared.", "properties": {"density": {"bar": "met", "least_change_taken_as_resolved": "10%"}, "Young's modulus": {"bar": "missed, with an error in a change of 20%, against a bar of 13% and 44% for predicting no change", "least_change_taken_as_resolved": "22%"}, "refractive index": {"bar": "missed, with an error in a change of 11%, against a bar of 3.5% and 22% for predicting no change", "least_change_taken_as_resolved": "13%"}, "mean bond length": {"bar": "missed, with an error in a change of 2.7% among films, against a bar of 2% and 22% for predicting no change", "least_change_taken_as_resolved": "4%"}, "mean coordination number": {"bar": "missed, with an error in a change of 13% (15% among films), against a bar of 10% and 69% for predicting no change", "least_change_taken_as_resolved": "17%"}}, "failed": {"Tauc gap, between like materials": "an error in a change of 29%, against a bar of 9% and 24% for predicting no change"}}, "atoms_in_the_cell": {"Ge": 30, "S": 17, "Sb": 26, "Te": 24}, "density_g_per_cm3": 5.123, "youngs_modulus_gpa": 28.431, "mean_coordination": 2.99, "mean_bond_length_angstrom": 2.652, "formation_energy_ev_per_atom": 0.0, "refractive_index": 4.915, "tauc_gap_ev": 0.336, "bulk_modulus_gpa": 21.515, "shear_modulus_gpa": 11.108, "electronic_dielectric_constant": 19.432, "hse06_gap_between_levels_at_gamma_ev": 0.777, "failures": [], "structure_from_the_learned_potential": {"cubic_cell_side_angstrom": 14.229, "positions_angstrom": {"Ge": [[12.685, 5.445, 7.548], [2.356, 5.074, 8.008], [8.439, 13.826, 6.937], [9.528, 2.928, 2.522], [2.205, 6.616, 11.347], [3.117, 4.73, 5.622], [12.302, 9.437, 7.638], [5.462, 12.908, 2.774], [11.391, 2.537, 5.496], [10.55, 0.218, 8.072], [8.435, 11.901, 8.467], [4.474, 5.751, 13.697], [4.008, 12.653, 9.913], [13.724, 13.115, 1.236], [11.887, 5.325, 3.317], [6.375, 9.642, 14.167], [10.979, 7.792, 12.316], [13.386, 2.204, 2.291], [3.703, 9.043, 10.869], [10.254, 7.747, 5.21], [10.88, 9.839, 3.99], [1.232, 3.287, 9.331], [8.488, 8.666, 0.94], [6.468, 12.198, 0.517], [14.005, 5.575, 0.159], [10.009, 10.389, 7.375], [4.173, 6.078, 9.467], [10.331, 10.234, 1.597], [0.39, 2.017, 13.441], [5.749, 7.875, 2.933]], "S": [[7.923, 8.464, 3.144], [0.8, 3.511, 1.081], [0.672, 6.63, 7.862], [4.772, 9.34, 1.573], [1.972, 5.954, 4.124], [11.652, 3.771, 1.648], [4.04, 8.24, 8.752], [2.82, 2.713, 4.703], [5.493, 11.013, 10.665], [10.285, 11.512, 5.394], [12.32, 7.524, 6.295], [13.967, 13.351, 11.907], [12.719, 0.799, 0.446], [12.306, 1.032, 6.868], [11.624, 12.788, 9.15], [6.51, 11.81, 4.436], [10.634, 1.28, 3.785]], "Sb": [[5.782, 4.791, 5.51], [12.869, 2.557, 9.695], [2.118, 13.667, 0.76], [10.563, 12.185, 12.746], [2.111, 8.167, 5.182], [4.807, 12.908, 7.396], [6.19, 10.509, 8.276], [13.449, 10.609, 4.061], [1.369, 9.333, 2.612], [12.571, 10.828, 0.178], [9.398, 4.402, 12.236], [13.866, 6.397, 10.214], [8.115, 13.505, 10.648], [6.302, 1.232, 3.24], [6.571, 0.642, 8.563], [13.853, 13.938, 9.506], [6.379, 2.551, 0.219], [4.618, 2.488, 10.098], [3.644, 0.289, 11.791], [4.966, 1.965, 5.676], [0.655, 11.06, 11.987], [13.385, 13.487, 3.869], [6.214, 0.056, 13.01], [2.904, 11.989, 2.944], [9.306, 5.502, 4.122], [8.292, 13.555, 4.253]], "Te": [[9.078, 1.763, 0.158], [2.507, 1.205, 8.471], [4.926, 8.352, 5.351], [3.03, 11.467, 13.499], [9.146, 12.575, 1.105], [9.751, 1.653, 10.16], [1.989, 7.176, 13.976], [9.58, 6.338, 0.243], [5.54, 5.473, 1.969], [12.835, 9.056, 10.162], [9.22, 9.867, 11.944], [12.74, 3.608, 12.285], [6.406, 5.131, 8.209], [13.134, 7.328, 2.226], [9.583, 4.05, 6.566], [1.767, 13.538, 4.95], [13.503, 4.055, 5.047], [6.551, 4.132, 12.001], [2.314, 3.849, 11.718], [8.533, 8.288, 7.031], [5.862, 7.729, 12.353], [9.795, 6.403, 10.336], [0.007, 10.883, 6.719], [1.909, 11.157, 9.482]]}}, "structure_relaxed_by_dft": {"cubic_cell_side_angstrom": 14.263, "positions_angstrom": {"Ge": [[13.652, 5.574, 8.277], [2.594, 5.322, 8.192], [8.467, 13.818, 6.91], [8.942, 2.66, 2.959], [1.88, 6.661, 11.419], [3.229, 4.831, 5.764], [12.239, 9.402, 7.704], [5.318, 12.992, 2.771], [11.43, 2.481, 5.481], [10.575, 0.173, 8.029], [8.414, 11.93, 8.494], [4.431, 5.745, 13.731], [3.963, 12.726, 9.895], [13.66, 13.037, 1.128], [11.949, 5.051, 3.199], [6.451, 9.69, 14.115], [10.929, 8.139, 12.07], [13.439, 2.089, 2.184], [3.744, 9.089, 10.927], [10.406, 7.485, 5.307], [10.811, 9.698, 3.998], [1.156, 3.512, 9.342], [8.487, 8.709, 0.928], [6.5, 12.228, 0.519], [14.156, 5.324, 0.25], [9.961, 10.348, 7.381], [4.541, 6.109, 9.717], [10.306, 10.307, 1.57], [0.602, 1.898, 13.443], [5.718, 7.971, 2.871]], "S": [[7.9, 8.512, 3.126], [1.022, 3.287, 1.099], [1.16, 7.066, 8.048], [4.783, 9.404, 1.453], [1.954, 5.905, 4.227], [11.876, 3.664, 1.423], [4.296, 8.248, 8.871], [3.239, 2.705, 4.999], [5.466, 11.069, 10.581], [10.268, 11.434, 5.378], [12.331, 7.405, 6.662], [14.019, 13.247, 11.881], [12.824, 0.721, 0.258], [12.342, 0.928, 6.836], [11.601, 12.766, 9.156], [6.419, 11.916, 4.461], [10.627, 1.267, 3.736]], "Sb": [[5.858, 5.314, 5.458], [12.879, 2.413, 9.717], [2.061, 13.458, 0.944], [10.618, 12.335, 12.657], [1.961, 8.148, 5.216], [4.76, 13.151, 7.38], [6.103, 10.648, 8.146], [13.344, 10.563, 4.01], [1.223, 9.342, 2.607], [12.513, 10.746, 0.073], [9.455, 4.738, 12.294], [13.388, 6.252, 11.076], [8.174, 13.644, 10.614], [6.576, 1.371, 3.231], [6.641, 0.808, 8.438], [13.86, 13.842, 9.494], [6.28, 2.515, 0.151], [4.519, 2.46, 10.1], [3.617, 0.268, 11.859], [5.593, 2.389, 5.707], [0.731, 10.95, 11.893], [13.228, 13.427, 3.756], [6.247, 14.26, 12.944], [2.804, 11.783, 3.145], [9.332, 5.234, 3.95], [8.331, 13.475, 4.26]], "Te": [[9.076, 2.186, 0.367], [2.391, 1.358, 8.472], [4.83, 8.529, 5.277], [3.077, 11.521, 13.443], [9.215, 12.723, 0.967], [9.836, 1.781, 10.012], [2.063, 7.084, 14.105], [9.526, 6.314, 0.443], [5.502, 5.509, 2.001], [12.84, 9.171, 10.231], [9.052, 10.161, 11.827], [12.852, 3.466, 12.3], [6.577, 5.231, 8.191], [13.125, 7.135, 2.211], [9.514, 3.888, 6.489], [1.56, 13.682, 4.807], [13.526, 3.913, 4.979], [6.692, 3.996, 11.95], [2.339, 3.944, 11.779], [8.511, 8.248, 6.944], [5.845, 7.73, 12.369], [9.438, 6.72, 10.321], [14.088, 10.928, 6.67], [1.919, 11.161, 9.347]]}}, "run_times": ["melt and quench on a learned NEP in LAMMPS, and an anneal on PET-MAD-S 1.6, 6 runs (97 to 103 atoms): 999 to 1,129 s each on 4 vCPUs (AMD EPYC).", "r²SCAN+rVV10 relaxation in VASP, 6 runs (97 to 103 atoms): 668 to 1,727 s each on 16 vCPUs (AMD EPYC, Intel Xeon).", "r²SCAN response to a field in VASP, 2 runs (97 atoms): 1,604 to 2,989 s each on 16 vCPUs (Intel Xeon).", "r²SCAN+rVV10 force constants in VASP, 2 runs (97 atoms): 578 to 644 s each on 16 vCPUs (AMD EPYC).", "r²SCAN+rVV10 elastic constants in VASP, 6 runs (97 to 103 atoms): 843 to 1,766 s each on 16 vCPUs (AMD EPYC, Intel Xeon).", "HSE06 levels in VASP, 4 runs (97 to 103 atoms): 149 to 291 s each on 16 vCPUs (AMD EPYC).", "r²SCAN optical spectrum in VASP, 4 runs (97 to 103 atoms): 569 to 909 s each on 16 vCPUs (AMD EPYC).", "r²SCAN response to a field in VASP, with no result, 2 runs: 64 to 122 s each on 16 vCPUs (AMD EPYC, Intel Xeon)."]}